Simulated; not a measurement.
{"formula": "CsZnPuCl6", "space_group": "P312", "property": "magnetic ground state among collinear orders", "method": {"name": "r²SCAN+rVV10", "program": "dft", "known_error": "On compounds of Ce, Yb and the actinides in our tests, it told rightly whether a magnet has a net moment or is an antiferromagnet in 29 of 41, and gave moments to 30 of 43 that have no magnetic order."}, "notes": ["The moments are spins alone, and a site's is that within a sphere whose radius is about 0.4 of its atom's shortest bond.", "The values with spin–orbit coupling rest on a further run, with no atom moved and the spins started along c. All the others leave it out. A small change in an actinide's spin doesn't show that the coupling matters little.", "A partly filled 5f shell has several states in r²SCAN, and a calculation can end in one that is up to 0.1 eV per atom above the lowest, with another gap and another ranking of the magnetic orders.", "The moments on plutonium are the spins alone, without the orbital moment, which opposes the spin and is usually as large or larger. The real moments on plutonium, and their order, may be quite different, or they may vanish. With five 5f electrons plutonium's real moment is about 1 μB at most, and with six it is zero, so a larger spin here doesn't mean a larger real moment.", "r²SCAN puts the filled 5f levels of plutonium too high and the empty ones too low, so the real gap may be much wider than r²SCAN's, as it was by 1.5 to 2 eV in our tests of three dioxides.", "With spin–orbit coupling a gap in r²SCAN+rVV10 is usually too narrow, so it needn't be nearer the real one than the gap without."], "caution": "Some of these results are doubtful; see the notes after them.", "structure": {"cell": {"a": 6.759, "c": 7.622}, "sites": [["Cs", "1a", 0, 0, 0], ["Zn", "1d", "1/3", "2/3", 0.5], ["Pu", "1f", "2/3", "1/3", 0.5], ["Cl", "6l", 0.0285, 0.3819, 0.3088]], "relaxed_in": "r²SCAN+rVV10", "starting_structure": "a calculated one from the Alexandria database"}, "values": {"magnetic_order": "ferromagnetic", "kind_of_order_is_decided_in_this_method": false, "net_moment_μB_per_formula_unit": 5.0, "magnetisation_T": 0.19, "site_moments_μB": {"Pu": 4.7}, "with_spin_orbit": {"sizes_of_spin_moments_μB": {"Pu": 4.54}, "net_spin_moment_μB_per_formula_unit": 4.86}, "without_it_on_the_same_k_points": {"sizes_of_spin_moments_μB": {"Pu": 4.7}, "net_spin_moment_μB_per_formula_unit": 5.0}, "list_of_orders_from_another_structure_or_filling": [{"order": "spins opposed in none of the Pu–Pu pairs at 6.76 Å and all at 7.62 Å", "energy_meV_per_magnetic_atom": 0.0}, {"order": "parallel spins", "energy_meV_per_magnetic_atom": 0}, {"order": "spins opposed in 2/3 of the Pu–Pu pairs at 6.76 Å and all at 7.62 Å", "energy_meV_per_magnetic_atom": 0.9}, {"order": "spins opposed in 2/3 of the Pu–Pu pairs at 6.76 Å and none at 7.62 Å", "energy_meV_per_magnetic_atom": 1.6}]}, "ground_state": {"method": "r²SCAN+rVV10", "program": "dft", "energy_above_hull_meV_per_atom": 86}, "notes_on_the_results": {"notes": ["Opposed spins lay about as low or lower in the rougher runs, and that order may not have been relaxed in the structure by which parallel spins then gained, so the kind of order isn't decided.", "By their coarse meshes of k-points, the list's energies can be several meV off.", "The runs in the list of orders had another structure, spin state or filling of the orbitals than the ground state, so their energies don't measure the coupling of its spins.", "This is the lowest state found from 11 collinear starts. The list's distances and energies, per Pu, are from rougher runs with fewer k-points, on one structure close to the final one. With the two compared states relaxed and with the full k-points, the best other state (spins opposed in 2/3 of the pairs at 6.76 Å and none at 7.62 Å) lies 1.9 meV per Pu higher. The list leaves out further states, from +11.0 up.", "Parallel spins gain 277 meV per Pu on leaving the crystal's symmetry, under which the electrons share a degenerate level's orbitals equally. That comes from filling some of those orbitals rather than others, together with the distortion, and mostly from the filling if the atoms hardly move.", "Spin–orbit coupling, which the search of orders leaves out, splits an f shell's levels by itself, so the real crystal may gain nothing by distorting.", "A distortion to a lower symmetry strains the crystal by up to 0.3% and shifts atoms by up to 0.03 Å, which is averaged out in the structure that is given."]}}